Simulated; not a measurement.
{"formula": "CaOsBr6", "space_group": "C2/m", "property": "a calculation that gave no result", "of": {"calculation": "magnetocrystalline anisotropy", "settings": {"functional": "r2SCAN", "self-consistent": false}}, "method": {"name": "magnetocrystalline anisotropy, for the crystal as relaxed in r²SCAN+rVV10", "program": "dft"}, "notes": ["The remaining notes are on the crystal's structure and ground state.", "The ground state's two gaps alone don't show whether spin–orbit coupling has inverted the bands.", "Without a U, the gap in r²SCAN+rVV10 of a compound with moments on an open d shell can be several times too narrow.", "With spin–orbit coupling a gap in r²SCAN+rVV10 is usually too narrow, unless the bands are inverted, so it needn't be nearer the real one than the gap without.", "The magnetic orders were compared without spin–orbit coupling, which is strong on Os, and can change which is lowest.", "r²SCAN+rVV10 can choose the wrong magnetic order, or give one to a crystal that really has none."], "caution": "The crystal's structure or ground state is in some doubt; see the notes after the results.", "structure": {"cell": {"a": 8.176, "b": 10.551, "c": 6.846, "beta": 111.19}, "sites": [["Ca", "2a", 0, 0, 0], ["Os", "2c", 0, 0, 0.5], ["Br", "4i", 0.2698, 0, 0.4109], ["Br", "8j", 0.1342, 0.1696, 0.7654]], "relaxed_in": "r²SCAN+rVV10", "starting_structure": "a calculated one from the Alexandria database"}, "ground_state": {"method": "r²SCAN+rVV10", "program": "dft", "energy_above_hull_meV_per_atom": 71, "magnetic_order": "antiferromagnetic", "kind_of_order_is_decided_in_this_method": false}, "notes_on_the_results": {"notes": ["The anisotropy is not settled, since second variation couldn't be solved, and self-consistent runs alone aren't made for an order of so low a symmetry. The finest k-mesh has 32 points, with a smearing of 0.05 eV.", "The remaining notes are on the crystal's structure and ground state.", "Started from a learned potential's guess instead, DFT relaxes the crystal into another form, with space group P-31m and 31.50 Å³ per atom, which is 16 meV per atom lower, and which the energy above the hull doesn't count.", "By the formula's charges, its Os has four 5d electrons, and in an octahedron spin–orbit coupling usually leaves such an ion with no moment (J = 0). So the real crystal may well have no moments on Os, and no order of them. In our tests K₂OsBr₆ and Ba₂YIrO₆ kept their moments even with the coupling, though both are really non-magnetic (Warzanowski et al., doi:10.1103/PhysRevB.108.125120, 2023; and Hammerath et al., arXiv:1707.06027, 2017)."]}, "run_times": {"this_calculation": ["r²SCAN single point with force-theorem magnetic anisotropy, stopped by an error (16 atoms, 32 k-points, spin-polarised): 2.5 min on 16 vCPUs (Intel Xeon).", "r²SCAN single point (16 atoms, 32 k-points, spin-polarised): 46 s on 16 vCPUs (Intel Xeon).", "pymatgen, Ewald sums of magnetic dipoles: 1 s on 4 vCPUs (Intel Xeon).", "Together these used 52 vCPU-minutes."]}}